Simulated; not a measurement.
{"property": "hyperfine couplings of a paramagnetic defect, as ESR and ENDOR would see them", "host": "crystalline InGaZnO₄, with Ga and Zn ordered in rows", "formula": "InGaZnO4", "defect": "an interstitial F next to an interstitial F", "symbol": "F_i–F_i", "charge": -1, "spin_S": "1/2", "method": "Every coupling is calculated by DFT, and not measured, in the plane-wave PAW program VASP 6.6.1 (a patched build), with the tensors as in Szász, Hornos, Marsman and Gali (Phys. Rev. B 88, 075202). Each is under its method's name: the screened hybrid HSE06; DD-PBE0, an unscreened hybrid with a share of 1/ε∞ = 0.247 of exact exchange (with ε∞ from r²SCAN in our DFT code); the meta-GGA r²SCAN; or the GGA PBEsol. With less exact exchange a trapped carrier tends to spread further. The cell has 168 sites, on r²SCAN's lattice from our DFT code, with the Γ point alone, a cutoff of 405 eV and the PAW files F, Ga_d_GW, In_d, O and Zn_GW. The starting structure and the spin came from an earlier search over sites, shapes and spins, in r²SCAN and HSE06 in our DFT code. HSE06 relaxed it at that spin, aiming at forces under 0.05 eV/Å. Each method was then made self-consistent at that one structure and spin, from HSE06's orbitals. The contact term includes VASP's perturbative term for the core's polarisation at F and O, which VASP finds with a GGA's potential in every method. It leaves out the frozen core's polarisation at Ga, In and Zn. The calculation is scalar-relativistic, with no spin–orbit coupling, and so has no g shift and no orbital term. It has no vibrations either. Nuclear spins, moments and abundances are from EasySpin's table, after Stone (IAEA INDC(NDS)-0658 and 0650). For Zn the quadrupole moment is from Stone's later table (INDC(NDS)-0833).", "lab_check": "For nuclei other than transition-metal guests' own, the method passed its check against 73 measured couplings of 45 centres: HSE06's median error in a coupling's size was 7%, with 65 within 30%. DD-PBE0's was 7%, r²SCAN's 10% and PBEsol's 19%. HSE06's median error in 16 measured quadrupole couplings' sizes was 8%, and 58 of 71 centres had the point group of their source's model. Signs weren't checked, and many of the measured values were read from abstracts or from others' tables. Another 8 measured centres have no finished calculation.", "known_error": "In tests in HSE06 on a few centres, the largest coupling of the atom with the most spin changed by up to 7% in a cell twice as large (5 centres, in SiC, AlN, Si₃N₄ and HfO₂), by up to 3% with a higher cutoff and finer grids (9 centres), and by under 1% when relaxed further (10). In the first two of those tests, weaker couplings changed by up to 11% and 6%. All of those were at the Γ point. For five more centres in smaller cells of InGaZnO₄, In₂O₃ and ZnO, three of them at a mean-value point, the higher cutoff and finer grids changed none by over 4%. In narrower gaps the spin reaches further, and the errors are larger: for Se⁺ in Si, in PBEsol, 512 sites on a mesh changed the nearest Si's coupling by about 20%, and a weaker one by over a factor of two. Each PAW file was tested on a few small radicals or free ions, against all-electron X2C in PySCF in the same functional, with the coupling's operator by our own code. Each isotope below has VASP's error in a for the worst test with s-like spin, and for the worst with pure p or d spin, whose a comes from polarisation alone, where there was such a test. Those errors are percentages of the all-electron HSE06 value, and a positive one lies on the side away from zero. With p or d spin, much of r²SCAN's and PBEsol's difference from HSE06 in a is this error in the core's treatment, so b and the atoms' spins compare the functionals more fairly. The field gradients weren't tested in that way. Quadrupole couplings of B, Zn, Ga, Ge and In may be somewhat off. Searching 61 defects again, with three times the random moves, found a lower state at 7 of their 183 stable charges (4%).", "definitions": "Couplings are for H = S·A·I, with the state's whole spin S, and include the sign of the isotope's magnetic moment. The isotropic part a is the contact term. The axial part b is half of the dipolar principal value of largest size, so an axial tensor has a + 2b along its axis and a − b across it. At g = 2, 28.0 MHz splits a line by 1 mT. Vzz is the electric field gradient's principal value of largest size, and η is |Vxx − Vyy|/|Vzz|. In the methods other than HSE06, b and Vzz are from the principal values whose axes lie nearest to HSE06's. An atom's spin is the net spin, in electrons, of all the space that is nearer to it than to any other atom, so a vacancy's is shared among its neighbours. The parts by angular momentum are those within its PAW sphere, which misses much of a diffuse orbital and can take in some of a neighbour's. Places are in Å from the defect's middle. They and the axes are in the Cartesian frame of the primitive cell below. A small v is a vacancy.", "notes": ["In the search this charge was never the lowest, at any Fermi level in the gap, so it would be seen only out of equilibrium, as after light or irradiation."], "structure_in_HSE06": {"in_words": "One O lies between the sites, with 2 Ga at 1.91 Å, 1 Zn at 2.24 Å and 2 O at 2.41 to 2.44 Å. One F lies between the sites, with 1 Ga at 1.89 Å, 2 Zn at 1.99 to 2.27 Å and 2 O at 2.41 to 2.45 Å. One F lies between the sites, with 1 Ga at 1.89 Å, 2 Zn at 2.00 to 2.29 Å and 2 O at 2.42 to 2.44 Å. A 4-fold site of O is empty, 1.51 Å from the O, 1.49 Å from the F and 1.48 Å from the F. A host's atom between the sites, with an empty site beside it, has sometimes just swung aside, with its bonds whole.", "atoms_as_element_x_y_z_spin": ["O -1.27 -0.74 -0.36 0.80", "F 0.02 1.47 0.13 0.00", "F 1.28 -0.72 0.12 0.00", "Ga -1.81 1.08 -0.10 -0.01", "Ga 0.02 -2.11 -0.08 -0.01", "Zn 1.95 1.13 -0.21 0.00", "Zn -3.20 -1.86 -0.17 0.01", "Zn 0.02 3.73 -0.14 0.00", "Zn 3.25 -1.85 -0.11 0.00", "Zn 0.08 0.04 2.40 0.00", "O -3.43 0.12 0.28 0.05", "O -1.87 2.97 0.12 0.00", "O 1.64 -3.11 0.14 0.00", "O -1.62 -3.07 0.27 0.05", "O 3.57 0.11 0.25 0.00", "O 1.89 3.05 0.24 0.00", "O 0.05 -1.98 -2.05 0.04", "O -1.68 1.04 -2.07 0.04", "O -1.67 0.92 2.03 0.00", "O -0.05 -1.91 2.01 0.00", "O 1.81 1.04 2.19 0.00", "O 1.68 0.98 -2.16 0.00", "O -3.32 -1.93 -2.16 0.00"]}, "spin_on_all_atoms_by_element": {"HSE06": {"F": 0.0, "Ga": -0.01, "In": 0.0, "O": 1.0, "Zn": 0.01}, "DD-PBE0": {"F": 0.0, "Ga": -0.01, "In": 0.0, "O": 1.0, "Zn": 0.01}, "r²SCAN": {"F": 0.01, "Ga": -0.02, "In": 0.0, "O": 0.98, "Zn": 0.03}, "PBEsol": {"F": 0.01, "Ga": -0.01, "In": 0.0, "O": 0.95, "Zn": 0.05}}, "isotopes": {"¹⁷O": {"I": "5/2", "γ/2π_MHz/T": -5.774, "Q_barn": -0.0256, "natural_abundance_percent": 0.038, "tests_on_radicals": {"with s-like spin": {"all_electron_a_in_HSE06_MHz": -275, "VASP's_error_percent": {"HSE06": 3, "r²SCAN": 15, "PBEsol": 6}}, "with pure p spin": {"all_electron_a_in_HSE06_MHz": -58.8, "VASP's_error_percent": {"HSE06": 5, "r²SCAN": 69, "PBEsol": 19}}, "VASP's_error_in_b_in_HSE06_percent": 2}}, "¹⁹F": {"I": "1/2", "γ/2π_MHz/T": 40.078, "natural_abundance_percent": 100.0, "tests_on_radicals": {"with s-like spin": {"all_electron_a_in_HSE06_MHz": 999, "VASP's_error_percent": {"HSE06": -1, "r²SCAN": 7, "PBEsol": 0}}, "with pure p spin": {"all_electron_a_in_HSE06_MHz": 153, "VASP's_error_percent": {"HSE06": 32, "r²SCAN": 205, "PBEsol": 59}}, "VASP's_error_in_b_in_HSE06_percent": 1}}, "⁶⁹Ga": {"I": "3/2", "γ/2π_MHz/T": 10.248, "Q_barn": 0.171, "natural_abundance_percent": 60.108, "tests_on_radicals": {"with s-like spin": {"all_electron_a_in_HSE06_MHz": 1783, "VASP's_error_percent": {"HSE06": -1, "r²SCAN": -3, "PBEsol": 0}}, "with pure p spin": {"all_electron_a_in_HSE06_MHz": -310, "VASP's_error_percent": {"HSE06": 22, "r²SCAN": 31, "PBEsol": 5}}, "VASP's_error_in_b_in_HSE06_percent": -2}}, "⁶⁷Zn": {"I": "5/2", "γ/2π_MHz/T": 2.669, "Q_barn": 0.122, "natural_abundance_percent": 4.1, "tests_on_radicals": {"with s-like spin": {"all_electron_a_in_HSE06_MHz": 577, "VASP's_error_percent": {"HSE06": -2, "r²SCAN": -1, "PBEsol": 0}}, "VASP's_error_in_b_in_HSE06_percent": 3}}, "¹¹⁵In": {"I": "9/2", "γ/2π_MHz/T": 9.386, "Q_barn": 0.77, "natural_abundance_percent": 95.71, "tests_on_radicals": {"with s-like spin": {"all_electron_a_in_HSE06_MHz": 3007, "VASP's_error_percent": {"HSE06": -3, "r²SCAN": 0, "PBEsol": 1}}, "with pure p spin": {"all_electron_a_in_HSE06_MHz": -489, "VASP's_error_percent": {"HSE06": -3, "r²SCAN": 2, "PBEsol": -2}}, "VASP's_error_in_b_in_HSE06_percent": 0}}}, "about_the_shells": "No symmetry was imposed on the runs. The approximate point group has those of the crystal's operations that keep the nearby atoms within 0.07 Å (0.2 Å in a flexible network, if its bonds match), and the main spins and their couplings within 15%, in HSE06 or on a mesh if one was run. Spins and tensors are averaged over it, since the supercell and its k-point often have less symmetry than the defect. Where they split like nuclei by more than that, the group found is too low. A shell is the nuclei of one element that lie about as far from the defect's middle and whose principal values match within about 5% of the largest, by symmetry or by chance. Its values are their mean, and its place, neighbours and axis are those of one of them. Only the defect's own atoms, those with the most spin and the most strongly coupled are given, and none that lies nearly as close to the defect's image in the next cell. The values are for one frozen structure, whose spin can be gathered on fewer atoms than ESR finds. A real centre that hops or tunnels between like distortions shows their average, and one on another of the host's sites may differ.", "approximate_point_group": "Cs", "shells": [{"nucleus": "¹⁷O", "count": 1, "role": "the defect's own and the one with the most spin in HSE06", "place_Å": "-1.27 -0.74 -0.36", "neighbours": "2 Ga at 1.91 Å and 1 Zn at 2.24 Å", "spin_on_each_atom": {"HSE06": 0.801, "DD-PBE0": 0.802, "r²SCAN": 0.711, "PBEsol": 0.596}, "spin_in_its_sphere_in_HSE06": {"s": 0.011, "p": 0.653}, "isotropic_a_MHz": {"HSE06": -43.5, "DD-PBE0": -42.8, "r²SCAN": -87.2, "PBEsol": -24.5}, "core's_part_of_a_in_HSE06_MHz": 104, "axial_b_MHz": {"HSE06": -122, "DD-PBE0": -122, "r²SCAN": -110, "PBEsol": -90.3}, "principal_values_in_HSE06_MHz": [-287, 78.9, 77.5], "axis_of_b_in_HSE06": "-0.56 -0.32 0.76", "quadrupole_coupling_eQVzz/h_MHz": {"HSE06": -13.9, "DD-PBE0": -13.9, "r²SCAN": -12.1, "PBEsol": -9.55}, "η_in_HSE06": 0.38}, {"nucleus": "¹⁹F", "count": 2, "role": "the defect's own", "place_Å": "0.02 1.47 0.13", "from_the_nearest_atom_with_the_most_spin_Å": 2.61, "neighbours": "1 Ga at 1.89 Å and 1 Zn at 1.99 Å", "spin_on_each_atom": {"HSE06": 0.002, "DD-PBE0": 0.002, "r²SCAN": 0.003, "PBEsol": 0.005}, "spin_in_its_sphere_in_HSE06": {"p": 0.002}, "isotropic_a_MHz": {"HSE06": -9.69, "DD-PBE0": -10.1, "r²SCAN": -7.69, "PBEsol": -9.23}, "core's_part_of_a_in_HSE06_MHz": -2.87, "axial_b_MHz": {"HSE06": 8.31, "DD-PBE0": 8.4, "r²SCAN": 11.3, "PBEsol": 12.5}, "principal_values_in_HSE06_MHz": [-18.3, -17.7, 6.92], "axis_of_b_in_HSE06": "0.29 0.88 0.39"}, {"nucleus": "⁶⁹Ga", "count": 2, "place_Å": "0.02 -2.11 -0.08", "from_the_nearest_atom_with_the_most_spin_Å": 1.91, "neighbours": "1 F at 1.89 Å and 5 O at 1.91 to 2.11 Å", "spin_on_each_atom": {"HSE06": -0.007, "DD-PBE0": -0.007, "r²SCAN": -0.007, "PBEsol": -0.005}, "spin_in_its_sphere_in_HSE06": {"s": -0.004, "p": -0.007, "d": -0.001}, "isotropic_a_MHz": {"HSE06": -70.6, "DD-PBE0": -70.1, "r²SCAN": -70.6, "PBEsol": -66.9}, "axial_b_MHz": {"HSE06": -0.3, "DD-PBE0": -0.29, "r²SCAN": -0.41, "PBEsol": -0.32}, "principal_values_in_HSE06_MHz": [-71.2, -70.6, -70.1], "quadrupole_coupling_eQVzz/h_MHz": {"HSE06": -23.7, "DD-PBE0": -23.7, "r²SCAN": -23.4, "PBEsol": -23.7}, "η_in_HSE06": 0.82}, {"nucleus": "¹⁷O", "count": 2, "place_Å": "-1.62 -3.07 0.27", "from_the_nearest_atom_with_the_most_spin_Å": 2.44, "neighbours": "2 Zn at 1.91 to 2.04 Å and 2 Ga at 1.93 to 2.05 Å", "spin_on_each_atom": {"HSE06": 0.048, "DD-PBE0": 0.047, "r²SCAN": 0.065, "PBEsol": 0.082}, "spin_in_its_sphere_in_HSE06": {"s": 0.002, "p": 0.043}, "isotropic_a_MHz": {"HSE06": -10.5, "DD-PBE0": -10.5, "r²SCAN": -13.1, "PBEsol": -8.39}, "core's_part_of_a_in_HSE06_MHz": 7.26, "axial_b_MHz": {"HSE06": -9.09, "DD-PBE0": -9.06, "r²SCAN": -11.9, "PBEsol": -14.0}, "principal_values_in_HSE06_MHz": [-28.6, -1.47, -1.29], "axis_of_b_in_HSE06": "-0.19 0.96 -0.22", "quadrupole_coupling_eQVzz/h_MHz": {"HSE06": -1.77, "DD-PBE0": -1.78, "r²SCAN": -1.64, "PBEsol": -1.45}, "η_in_HSE06": 0.83}, {"nucleus": "¹⁷O", "count": 2, "place_Å": "0.05 -1.98 -2.05", "from_the_nearest_atom_with_the_most_spin_Å": 2.48, "neighbours": "1 Ga at 1.97 Å and 3 In at 2.15 to 2.24 Å", "spin_on_each_atom": {"HSE06": 0.039, "DD-PBE0": 0.039, "r²SCAN": 0.044, "PBEsol": 0.051}, "spin_in_its_sphere_in_HSE06": {"s": 0.002, "p": 0.036}, "isotropic_a_MHz": {"HSE06": -9.59, "DD-PBE0": -9.56, "r²SCAN": -9.74, "PBEsol": -5.18}, "core's_part_of_a_in_HSE06_MHz": 6.01, "axial_b_MHz": {"HSE06": -7.47, "DD-PBE0": -7.43, "r²SCAN": -8.2, "PBEsol": -8.66}, "principal_values_in_HSE06_MHz": [-24.5, -2.17, -2.06], "axis_of_b_in_HSE06": "-0.45 0.67 0.59", "quadrupole_coupling_eQVzz/h_MHz": {"HSE06": -1.2, "DD-PBE0": -1.2, "r²SCAN": -1.15, "PBEsol": -1.13}, "η_in_HSE06": 0.48}, {"nucleus": "⁶⁷Zn", "count": 1, "place_Å": "-3.20 -1.86 -0.17", "from_the_nearest_atom_with_the_most_spin_Å": 2.24, "neighbours": "6 O at 2.00 to 2.29 Å", "spin_on_each_atom": {"HSE06": 0.006, "DD-PBE0": 0.006, "r²SCAN": 0.015, "PBEsol": 0.022}, "spin_in_its_sphere_in_HSE06": {"s": -0.005, "p": -0.004, "d": 0.014}, "isotropic_a_MHz": {"HSE06": -21.2, "DD-PBE0": -21.3, "r²SCAN": -24.9, "PBEsol": -18.4}, "axial_b_MHz": {"HSE06": -1.56, "DD-PBE0": -1.58, "r²SCAN": -2.56, "PBEsol": -3.28}, "principal_values_in_HSE06_MHz": [-24.3, -21.1, -18.2], "quadrupole_coupling_eQVzz/h_MHz": {"HSE06": -6.12, "DD-PBE0": -6.16, "r²SCAN": -7.75, "PBEsol": -8.69}, "η_in_HSE06": 0.93}, {"nucleus": "¹¹⁵In", "count": 1, "place_Å": "0.01 0.01 -3.10", "from_the_nearest_atom_with_the_most_spin_Å": 3.12, "neighbours": "6 O at 2.14 to 2.24 Å", "spin_on_each_atom": {"HSE06": -0.003, "DD-PBE0": -0.003, "r²SCAN": -0.003, "PBEsol": -0.002}, "spin_in_its_sphere_in_HSE06": {"s": -0.001, "p": -0.002}, "isotropic_a_MHz": {"HSE06": -17.4, "DD-PBE0": -16.8, "r²SCAN": -12.6, "PBEsol": -8.55}, "axial_b_MHz": {"HSE06": -0.62, "DD-PBE0": -0.61, "r²SCAN": -0.52, "PBEsol": -0.2}, "principal_values_in_HSE06_MHz": [-18.6, -17.3, -16.2], "quadrupole_coupling_eQVzz/h_MHz": {"HSE06": 170, "DD-PBE0": 170, "r²SCAN": 161, "PBEsol": 165}, "η_in_HSE06": 0.95}, {"nucleus": "¹¹⁵In", "count": 2, "place_Å": "1.68 -2.87 -3.14", "from_the_nearest_atom_with_the_most_spin_Å": 4.58, "neighbours": "6 O at 2.15 to 2.24 Å", "spin_on_each_atom": {"HSE06": 0.001, "DD-PBE0": 0.001, "r²SCAN": 0.001, "PBEsol": 0.002}, "spin_in_its_sphere_in_HSE06": {"p": 0.001, "d": 0.001}, "isotropic_a_MHz": {"HSE06": -11.5, "DD-PBE0": -10.7, "r²SCAN": -15.5, "PBEsol": -13.3}, "axial_b_MHz": {"HSE06": 1.76, "DD-PBE0": 1.76, "r²SCAN": 1.95, "PBEsol": 2.38}, "principal_values_in_HSE06_MHz": [-13.4, -13.2, -8.01], "axis_of_b_in_HSE06": "0.71 -0.39 -0.58", "quadrupole_coupling_eQVzz/h_MHz": {"HSE06": 167, "DD-PBE0": 167, "r²SCAN": 159, "PBEsol": 161}, "η_in_HSE06": 0.64}], "agreement_between_methods": {"about": "Each is against HSE06. The overlap is 1 − Σ|s − s′|/Σ(|s| + |s′|) over all atoms, and is 1 where their spins are the same. The counts and the mean are over the shells above that have a principal value of 5 MHz or more in HSE06, and the mean is of the changes' sizes, in the principal value whose axis lies nearest to that of HSE06's largest. DD-PBE0 has nearly HSE06's share of exact exchange in this host, so their agreement is little test.", "DD-PBE0": {"overlap_of_the_atoms'_spins": 1.0, "shells_with_the_same_sign_of_a": "8 of 8", "same_strongest_shell": true, "mean_change_in_the_largest_principal_value_percent": 2}, "r²SCAN": {"overlap_of_the_atoms'_spins": 0.91, "shells_with_the_same_sign_of_a": "8 of 8", "same_strongest_shell": true, "mean_change_in_the_largest_principal_value_percent": 16}, "PBEsol": {"overlap_of_the_atoms'_spins": 0.8, "shells_with_the_same_sign_of_a": "8 of 8", "same_strongest_shell": true, "mean_change_in_the_largest_principal_value_percent": 20}}, "host_crystal": {"space_group": "P2/m", "primitive_cell_Å": ["6.6346 0.0248 0.0275", "-1.6479 2.8543 0.0000", "1.6985 0.9806 8.6074"], "supercell_matrix": [[-2, -3, 1], [0, 3, -1], [-1, -3, -1]], "nearest_image_Å": 13.2}, "run_times": ["a rough start in PBEsol or PBEsol+U, an HSE06 relaxation, and the couplings in HSE06 and then in the three other methods, in VASP (170 atoms): 7,712 s on 32 vCPUs (AMD EPYC)."]}